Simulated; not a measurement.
{"material": "α-In₂Se₃ (fourfold side down) on α-In₂Se₃ (fourfold side up), antiparallel, at −1% biaxial strain", "series": ["α-In₂Se₃ (fourfold side down) on α-In₂Se₃ (fourfold side up), antiparallel: the biaxial strain changes"], "method": "Plane-wave PAW DFT in VASP, with static nuclei and a dipole correction, for a free-standing stack. It's relaxed in r²SCAN+rVV10 at 380 eV and 9×9 k-points, and again in each of rev-vdW-DF2, optB86b-vdW and LDA, on that method's own lattice. The lattice is the lone layer's, with the stated strain (positive is tensile). HSE06-D3(BJ) gives single points on the r²SCAN+rVV10 structures, at 350 eV and 6×6 k-points. Levels are generalised Kohn–Sham ones, on the mesh and the lines of symmetry, or for HSE06 on its mesh and at the main method's edges and valleys. Spin–orbit coupling is left out unless it's named, and starts with spin were tried in r²SCAN+rVV10. Each layer's type of structure is assumed, and it may never have been made in that form. The whole upper layer is shifted along the cell's long diagonal, and at each shift only its mean place in the plane is held. Each stacking keeps its symmetry, which in the hollows is threefold. Barriers and stresses are read from a Fourier series through those energies and slopes. Real bilayers switch by moving their walls, so the barrier gives no coercive field. The FFT grids are set by hand, so that compared runs share them, and VASP warns wherever one is under its accurate size.", "definitions": "In the eclipsed stacking the facing anions lie over each other, and the hollow ones are a third and two thirds of the cell's long diagonal from it. A stacking's letters are its planes' sites from the bottom, with capitals for the anions and a space between layers. Two layers are parallel if the sites run the same way from the first plane of each to its second. The binding energy is against the layers alone on the same lattice, per area of one interface, and a spacing is between the facing planes of atoms. The potential's step is the electrostatic potential in the vacuum above less that below, and so is positive where the dipole points up. An electron's vacuum level is that much higher below than above. The polarisation is the dipole per area, which is ε₀ times the step. The moved electrons are those that cross the middle of a gap as the layers are put together.", "known_errors": ["Against measurements, r²SCAN+rVV10's mean absolute error, as a share of their mean, is 16% for the steps of BN's and four dichalcogenides' parallel stacks of 2 to 6 layers (chiefly Wang et al., arXiv:2108.07659, and Cao et al., arXiv:2407.20303; 14 values, mostly too low; 18% in changes between like cases, with 13 of 16 the right way; mark met); 2.8% for a BN bilayer's steps up to 1.7 GPa (arXiv:2609.30491; 5 values, mostly too high; 13% in changes between like cases, with 10 of 10 the right way; mark met); 6% for the splittings at K between the layers of WSe₂ (2 values; 36% in changes between like cases, with 1 of 1 the right way; mark met); 7% for bilayers' shear modes (10 values, mostly too low; 29% in changes between like cases, with 4 of 4 the right way; mark met); 6% for their breathing modes (7 values, mostly too low; 48% in changes between like cases, with 5 of 5 the right way; mark met); 51% for a shear wall's width in WS₂ (Weston et al., arXiv:1911.12664, who don't define it; 1 value, too high; mark missed); 0.3% for hexagonal layers' lattice constants, against their bulk crystals' (11 values, mostly too high; 2.2% in changes between like cases, with 53 of 53 the right way; mark met); 1.6% for the distances between layers' middles, against their bulk crystals' (13 values, mostly too high; 3.4% in changes between like cases, with 67 of 67 the right way; mark met). The marks are our own, and were set beforehand.", "Barriers and binding energies weren't checked against measurements. In an early sample of these bilayers, the bridge's energy differs from the RPA's by 6% (40 cases, and 30% at worst) in r²SCAN+rVV10, and by 77% (40 cases, mostly above, and 124% at worst) in HSE06-D3(BJ). Neither the RPA nor HSE06-D3(BJ) has its own spacings, on which that energy depends steeply.", "The LDA has no long-range dispersion. Its binding energies in an early sample of bilayers differ from r²SCAN+rVV10's by 34% (144 cases, mostly below, and 50% at worst).", "In an early sample, Quantum ESPRESSO differs from VASP by 7% (47 cases, mostly below, and at worst −9.9 against +1.9 mV) in the step, and 11% (56 cases, mostly below, and 18% at worst) in the bridge's energy. Each such percentage is the sum of the differences' sizes over the sum of the values'. A later case can differ by more than the sample's worst.", "A Janus layer's own step differs between the codes through Quantum ESPRESSO's potentials, which were made for PBE. In one MoSSe layer its step is 11% under VASP's with PseudoDojo's and 5% over with SG15's, while harder potentials move VASP's by under 2%.", "Band edges and gaps weren't checked against measurements. These methods' gaps, HSE06's included, are usually under a free layer's quasiparticle gap.", "Sliding needn't be the easiest way out of a hollow, since a layer of this type can also change into its β form. "], "doubts": ["Some of these results are doubtful; see the notes after them."], "layers_from_the_bottom": [{"layer": "α-In₂Se₃ (fourfold side up)", "structure": "of α-In₂Se₃'s type", "r²SCAN+rVV10": {"own_lattice_constant_A": 4.028, "strain_percent": -1.0, "size_of_its_own_step_V": 1.379}}, {"layer": "α-In₂Se₃ (fourfold side down)", "structure": "of α-In₂Se₃'s type", "r²SCAN+rVV10": {"own_lattice_constant_A": 4.028, "strain_percent": -1.0, "size_of_its_own_step_V": 1.379}}], "symmetry": "The two hollow stackings are each other's mirror images, with the same energy and opposite dipoles. So only the first is listed, and the bridge and the eclipsed stacking have no vertical dipole.", "lattice_constant_A": {"r²SCAN+rVV10": 3.987, "rev-vdW-DF2": 4.016, "optB86b-vdW": 4.007, "LDA": 3.942}, "binding_energy_in_the_lower_hollow_meV_per_A2": {"r²SCAN+rVV10": 15.17, "LDA": 9.94}, "stackings": {"first hollow": {"sites": "AcBbA BcCaB", "spacing_A": {"r²SCAN+rVV10": 3.156, "rev-vdW-DF2": 3.048, "optB86b-vdW": 3.047, "LDA": 2.911}, "potential's_step_mV": {"r²SCAN+rVV10": -3.6, "rev-vdW-DF2": -14.3, "optB86b-vdW": -13.8, "LDA": -17.8, "HSE06-D3(BJ)": -2.4}, "upward_force_left_on_the_upper_layer_eV_per_A_per_cell": {"HSE06-D3(BJ)": -0.1}, "electrons_moved_up_1e12_per_cm2": {"r²SCAN+rVV10": [0.37]}, "rise_of_the_mean_potential_at_the_atoms_between_the_layers_mV": {"r²SCAN+rVV10": -4.4, "rev-vdW-DF2": -14.6, "rev-vdW-DF2 with spin–orbit coupling": -14.5, "optB86b-vdW": -14.1, "LDA": -19.3, "HSE06": -2.8}, "shear_mode_of_rigid_layers_per_cm": {"r²SCAN+rVV10": 11.4, "optB86b-vdW": 11.8, "LDA": 12.6}, "breathing_mode_of_rigid_layers_per_cm": {"r²SCAN+rVV10": 20.8, "rev-vdW-DF2": 21.0, "optB86b-vdW": 21.1, "LDA": 22.3}, "gap_eV": {"r²SCAN+rVV10": 0.951, "rev-vdW-DF2": 0.464, "rev-vdW-DF2 with spin–orbit coupling": 0.411, "optB86b-vdW": 0.497, "LDA": 0.482, "HSE06": 1.309}, "valence_and_conduction_edges_against_the_vacuum_above_eV": {"r²SCAN+rVV10": [-6.639, -5.688], "rev-vdW-DF2": [-6.416, -5.952], "rev-vdW-DF2 with spin–orbit coupling": [-6.342, -5.931], "optB86b-vdW": [-6.375, -5.878], "LDA": [-6.41, -5.928], "HSE06": [-6.889, -5.579]}, "their_places": {"r²SCAN+rVV10": ["0.26 of the way from Γ to M, with 9% and 91% on the layers from the bottom", "Γ, with 49% and 51% on the layers from the bottom"], "rev-vdW-DF2 with spin–orbit coupling": ["Γ, with 0% and 100% on the layers from the bottom", "Γ, with 49% and 51% on the layers from the bottom"], "HSE06": ["0.26 of the way from Γ to M, with 15% and 85% on the layers from the bottom", "Γ, with 49% and 51% on the layers from the bottom"]}}, "bridge": {"sites": "midway between the hollows", "energy_over_the_first_hollow_meV_per_cell": {"r²SCAN+rVV10": 18.54, "LDA": 19.85, "HSE06-D3(BJ)": 28.0}, "spacing_A": {"r²SCAN+rVV10": 3.285, "LDA": 3.061}, "upward_force_left_on_the_upper_layer_eV_per_A_per_cell": {"HSE06-D3(BJ)": -0.095}}, "eclipsed": {"sites": "AcBbA AbBcA", "energy_over_the_first_hollow_meV_per_cell": {"r²SCAN+rVV10": 86.19, "LDA": 79.78, "HSE06-D3(BJ)": 137.93}, "spacing_A": {"r²SCAN+rVV10": 3.904, "rev-vdW-DF2": 3.818, "optB86b-vdW": 3.803, "LDA": 3.737}, "upward_force_left_on_the_upper_layer_eV_per_A_per_cell": {"HSE06-D3(BJ)": -0.081}}}, "sliding_between_the_hollows": {"change_in_the_step_from_the_first_to_the_second_mV": {"r²SCAN+rVV10": 7.2, "rev-vdW-DF2": 28.7, "optB86b-vdW": 27.7, "LDA": 35.7, "HSE06-D3(BJ)": 4.7}, "half_the_change_in_polarisation_pC_per_m": {"r²SCAN+rVV10": 0.032, "rev-vdW-DF2": 0.127, "optB86b-vdW": 0.123, "LDA": 0.158, "HSE06-D3(BJ)": 0.021}, "methods_agree_on_that_change's_sign": "yes", "barrier_from_the_lower_hollow_meV_per_cell": {"r²SCAN+rVV10": 18.54, "LDA": 19.86}, "barrier_from_the_lower_hollow_meV_per_A2": {"r²SCAN+rVV10": 1.347, "LDA": 1.476}, "largest_shear_stress_out_of_the_lower_hollow_MPa": {"r²SCAN+rVV10": 297.0, "LDA": 330.0}}, "lone_wall_between_opposite_domains": {"model": "These are worked out from each method's sliding curve and the layer's stiffness, by the continuum Frenkel–Kontorova model of two flat sheets that share the strain, and not from a cell with a wall in it. A shear wall runs along the slip, and a tensile one across it. The width is the slip over its steepest gradient.", "layer's_C11_and_C12_N_per_m": {"r²SCAN+rVV10": [80.3, 33.8], "rev-vdW-DF2": [70.3, 28.9], "optB86b-vdW": [70.9, 30.1], "LDA": [76.3, 32.4]}, "shear_wall's_energy_eV_per_nm": {"r²SCAN+rVV10": 0.646, "optB86b-vdW": 0.617, "LDA": 0.664}, "shear_wall's_width_nm": {"r²SCAN+rVV10": 3.78, "optB86b-vdW": 3.49, "LDA": 3.46}, "tensile_wall's_energy_eV_per_nm": {"r²SCAN+rVV10": 1.201, "optB86b-vdW": 1.15, "LDA": 1.239}, "tensile_wall's_width_nm": {"r²SCAN+rVV10": 7.02, "optB86b-vdW": 6.5, "LDA": 6.46}}, "r²SCAN+rVV10_along_the_long_diagonal": {"shift_from_the_eclipsed_stacking_A": [0.0, 2.302, 2.878, 3.453], "energy_meV_per_cell": [86.19, 0.0, 9.23, 18.54], "spacing_A": [3.904, 3.156, 3.204, 3.285], "potential's_step_mV": [0.0, -3.6, -1.9, 0.0]}, "r²SCAN+rVV10_structure_in_the_first_hollow": {"cell_A": [[3.4532, -1.9937, 0.0], [3.4532, 1.9937, 0.0], [0.0, 0.0, 31.0]], "fractional_positions": {"Se": "0.0000 0.0000 0.2296; 0.3333 0.3333 0.3274; 0.0000 0.0000 0.4491; 0.3333 0.3333 0.5509; 0.6667 0.6667 0.6726; 0.3333 0.3333 0.7704", "In": "0.6667 0.6667 0.2726; 0.3333 0.3333 0.4082; 0.6667 0.6667 0.5917; 0.0000 0.0000 0.7274"}}, "notes_on_the_results": {"doubts": ["A layer's own planes slip into another stacking at these shifts from the eclipsed one, with these energies a cell over the first hollow: in r²SCAN+rVV10 at 1.2 Å (−19 meV); in rev-vdW-DF2 at 1.2 Å (−39 meV); in optB86b-vdW at 1.2 Å (−52 meV). Holding its mean place shears it, which can set that off. Those points are left out below, and where one lies between the hollows no barrier, stress or wall is given. In the hollows the layers may keep their form only by symmetry."]}, "run_times": ["r²SCAN+rVV10 relaxation in VASP, 4 runs (5 atoms): 115 to 255 s each on 8 vCPUs (AMD EPYC, Intel Xeon).", "r²SCAN+rVV10 relaxation in VASP, 11 runs (5 to 10 atoms): 410 to 2,054 s each on 16 vCPUs (AMD EPYC, Intel Xeon).", "r²SCAN+rVV10 single point and bands in VASP (10 atoms): 290 s on 16 vCPUs (AMD EPYC).", "r²SCAN+rVV10 single points in VASP (10 atoms): 679 s on 16 vCPUs (AMD EPYC).", "rev-vdW-DF2 relaxation in VASP, 7 runs (5 to 10 atoms): 76 to 385 s each on 8 vCPUs (AMD EPYC).", "rev-vdW-DF2 relaxation in VASP, 3 runs (10 atoms): 456 to 1,607 s each on 16 vCPUs (AMD EPYC).", "rev-vdW-DF2 single point and bands in VASP (10 atoms): 196 s on 16 vCPUs (AMD EPYC).", "rev-vdW-DF2 single point and bands with spin–orbit coupling in VASP (10 atoms): 663 s on 32 vCPUs (AMD EPYC).", "rev-vdW-DF2 single points in VASP (10 atoms): 338 s on 8 vCPUs (AMD EPYC).", "optB86b-vdW relaxation in VASP, 7 runs (5 to 10 atoms): 71 to 344 s each on 8 vCPUs (AMD EPYC).", "optB86b-vdW relaxation in VASP, 4 runs (10 atoms): 309 to 1,926 s each on 16 vCPUs (AMD EPYC, Intel Xeon).", "optB86b-vdW single point and bands in VASP (10 atoms): 167 s on 16 vCPUs (AMD EPYC).", "optB86b-vdW single points in VASP (10 atoms): 450 s on 8 vCPUs (AMD EPYC).", "LDA relaxation in VASP, 7 runs (5 to 10 atoms): 28 to 248 s each on 8 vCPUs (AMD EPYC, Intel Xeon).", "LDA relaxation in VASP, 3 runs (10 atoms): 343 to 609 s each on 16 vCPUs (AMD EPYC).", "LDA single point and bands in VASP (10 atoms): 122 s on 16 vCPUs (AMD EPYC).", "LDA single points in VASP (10 atoms): 319 s on 8 vCPUs (AMD EPYC).", "HSE06-D3(BJ) single point in VASP, 3 runs (10 atoms): 948 to 1,343 s each on 32 vCPUs (AMD EPYC).", "r²SCAN+rVV10 single points with spin in VASP (10 atoms): 643 s on 16 vCPUs (AMD EPYC).", "r²SCAN+rVV10 single points of the layers, together and alone, in VASP (10 atoms): 295 s on 16 vCPUs (AMD EPYC)."]}